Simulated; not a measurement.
{"formula": "Ag2MgSbS4", "space_group": "I-4", "property": "Bader charges", "method": {"name": "r²SCAN+rVV10, with Bader's analysis of the density", "program": "our DFT code", "known_error": "In our tests on over 100 crystals, our DFT code's and VASP's mean charges of an element differed by 0.01 e in the median, and by about 0.3 e at most, in perchlorates, where our DFT code's match a calculation with all the electrons."}, "notes": ["A Bader charge is not an oxidation state: in a salt it's usually smaller, and in an alloy it also counts how the atoms share the space.", "Our own script averages the atoms' charges, and gives any maximum of the density on a bond between two like atoms of a non-metal or metalloid to those atoms.", "Electrons between the atoms, as in an electride, count as an atom's unless the density has a maximum there.", "The values leave out spin–orbit coupling."], "caution": "The crystal's structure or ground state is in some doubt; see the notes after the results.", "structure": {"cell": {"a": 5.848, "c": 11.333}, "sites": [["Ag", "2a", 0, 0, 0], ["Ag", "2c", 0, 0.5, 0.25], ["Mg", "2b", 0, 0, 0.5], ["Sb", "2d", 0, 0.5, 0.75], ["S", "8g", 0.2414, 0.245, 0.6222]], "relaxed_in": "r²SCAN+rVV10", "starting_structure": "a calculated one from the Alexandria database"}, "values": {"mean_charges_e": {"Ag": 0.43, "Mg": 1.67, "Sb": 1.36, "S": -0.97}, "mean_basin_volumes_Å3": {"Ag": 22.3, "Mg": 6.4, "Sb": 23.1, "S": 29.9}}, "ground_state": {"method": "r²SCAN+rVV10", "program": "our DFT code", "energy_above_hull_meV_per_atom": 136, "magnetic_order": "ferromagnetic", "kind_of_order_is_decided_in_this_method": false}, "notes_on_the_results": {"notes": ["The remaining notes are on the crystal's structure and ground state.", "The magnetic order is undecided, since no order with opposed spins was tried. DFT often gives a metal weak moments that the real one lacks, so this one's may not be real."]}, "run_times": {"this_property": ["Our DFT code, r²SCAN+rVV10 single point with Bader charges (8 atoms, 432 k-points, spin-polarised): 18 s on 16 vCPUs (AMD EPYC)."]}}